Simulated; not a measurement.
{"formula": "Cu2MgO4", "space_group": "I4_1/amd", "property": "band gap", "method": {"name": "HSE06, without phonons or spin–orbit coupling, but for the values that name the coupling", "program": "dft", "known_error": "In our one test on a compound with trivalent Cu, Ag or Au, the mixed-valent AgO, HSE06's gap was a few tenths of an eV narrower than the measured one, though it often overstates other metals' gaps between d levels."}, "notes": ["If this gap lies between the filled and the empty d levels of Cu, HSE06 may overstate it, since in pyrite it sets such levels over 1 eV farther apart than GW does (Zhang and Jiang, 2021, Front. Chem. 9, 747972).", "HSE06's band edges were sought on its k-mesh, at points where the ground state's bands lie at or near their edges, and where its own levels pointed to a narrower gap. So a place that symmetry doesn't fix is usually taken from those bands, and is only rough.", "Coordinates of k are in the reciprocal axes of the conventional cell."], "caution": "The crystal's structure or ground state is in some doubt; see the notes after the results.", "structure": {"origin_choice": 2, "cell": {"a": 5.409, "c": 10.755}, "sites": [["Cu", "8c", 0, 0, 0], ["Mg", "4b", 0, 0.25, 0.375], ["O", "16h", 0, 0.0241, 0.7466]], "relaxed_in": "r²SCAN", "starting_structure": "a calculated one from the Materials Project"}, "values": {"band_gap_eV": 2.47, "gap_type": "indirect", "valence_top_at": "Γ", "conduction_bottom_at": "near k = (0.49, 0.45, 0.5)", "least_direct_gap_eV": 2.73, "least_direct_gap_at": "near k = (0.43, 0.43, 0.49)", "band_gap_with_spin_orbit_eV": 2.47}, "ground_state": {"method": "r²SCAN", "program": "dft", "energy_above_hull_meV_per_atom": 46, "band_gap_eV": 0.78, "magnetic_order": "none"}, "notes_on_the_results": {"notes": ["Spin–orbit coupling doesn't change the gap in r²SCAN on this structure, and so is taken not to change HSE06's.", "In hindsight, the test on AgO probably shows no error of HSE06's.", "The remaining notes are on the crystal's structure and ground state.", "Another structure of this formula, one from the Materials Project in space group I4_1/a, lies 35 meV per atom below the crystal."]}, "run_times": {"this_property": ["HSE06 single point with band energies (14 atoms, 5×5×5 k-mesh, bands at 6 k-points): 31 s on 16 vCPUs (AMD EPYC).", "r²SCAN+SOC single point with band energies (14 atoms, 5×5×5 k-mesh, with a search for the band edges over many further k-points): 8 s on 16 vCPUs (AMD EPYC).", "Together these used 10 vCPU-minutes.", "Of these, the runs added for a study of the band edges with spin–orbit coupling (methods run: r²SCAN+SOC) used 2.1 vCPU-minutes.", "A calculation may also rest on runs that weren't added for it."]}}